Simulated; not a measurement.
{"material": "amorphous NdScO₃ on 4H-SiC", "family": "amorphous insulators on GaN and silicon carbide", "design": {"channel": "4H-SiC", "host": "Sc", "guest": "Nd", "share": 0.5, "nitrogen": 0}, "what": "one periodic stack of amorphous NdScO₃ and 4H-SiC(0001), with two interfaces", "formula": "Nd19Sc19C120H24O69Si120", "method": "Quenched from the melt with the learned potential PET-MAD, and partly relaxed in r²SCAN (our DFT code) with the channel's inner planes held. The barriers use this stack's line-up, HSE06 edges for the channel, and dielectric-dependent PBE0 edges for the vibrating glass. The channel is two mirrored halves, whose backs are capped with hydrogen and face each other across a gap.", "check_against_measurements": {"summary": "Barriers for holes were compared with 18 photoemission values from three groups, mostly of simple oxides on GaN. A change of insulator within one group's values was 0.63 eV off, against 1.03 eV for predicting no change, but among the metal oxides alone it was hardly better than predicting no change. Barriers for electrons failed the same check (1.6 eV off, no better than no change), and oxynitrides, the interface's own dipole and the other properties are unchecked.", "properties": {"barrier for holes": {"bar": "missed, with an error in a change of 0.63 eV, where 0.5 was allowed and predicting no change gives 1.03", "least_change_taken_as_resolved": "0.65 eV"}}, "failed": {"barrier for electrons": "an error in a change of 1.63 eV, against a bar of 0.50 and 1.60 for predicting no change"}}, "known_limit": "Against 12 measured cases on GaN and SiC, ten of this method's conduction edges were within about 0.8 eV, as often high as low. MgO's was about 3 eV too low, and that of an oxide of Al and Ti 1.5 eV too high. So a change in the barrier for electrons between insulators was no better than predicting none. Where our DFT code holds a lanthanide's 4f shell in the core, it uses pslibrary's PAW files with an added f projector. That projector was set by agreement with VASP, so a repeat in VASP isn't wholly independent.", "caveats": ["The learned potential treated Nd as La. DFT has Nd with its 4f shell in the core, so the edges leave out any 4f levels.", "By our own rule, a cell is partly crystallised if its cations' strongest Bragg peak is over half a perfect crystal's. Glassy ones have 0.15 to 0.4 of it, and some lie between.", "The hybrid's gaps of these glasses can miss those of real films by about 2 eV either way. Silica's is 9.9 eV against a measured 8.9 (Afanas'ev and Stesmans, 2000), and MgO's barriers on GaN are 2.3 eV for holes and 0.1 for electrons, against a measured 1.2 and 2.8 (Supardan and colleagues, 2019)."], "quench_ps": 13.8, "partly_crystallised": false, "strongest_bragg_peak_of_the_cations": 0.409, "barriers_ev": {"electrons": 0.939, "holes": 1.286}, "r2scan_gap_at_one_k_point_ev": 1.716, "largest_force_left_ev_angstrom": 0.132, "structure_from_learned_potential": {"lattice_angstrom": [[9.228, 5.328, 0.0], [-9.228, 5.328, 0.0], [0.0, 0.0, 46.053]], "sites_fractional": [["Si", 0.0032, 0.5048, 0.5962], ["Si", 0.173, 0.8363, 0.5958], ["Si", 0.0031, 0.0015, 0.5949], ["Si", 0.1674, 0.3345, 0.5988], ["Si", 0.3385, 0.6701, 0.5952], ["Si", 0.3372, 0.1694, 0.5962], ["Si", 0.4994, 0.5004, 0.5962], ["Si", 0.6687, 0.8344, 0.5919], ["Si", 0.5039, 0.0081, 0.5942], ["Si", 0.6702, 0.3372, 0.5962], ["Si", 0.8342, 0.6689, 0.5967], ["Si", 0.8309, 0.1603, 0.5945], ["C", 0.1706, 0.6685, 0.5817], ["C", 0.3353, 0.0032, 0.581], ["C", 0.1697, 0.1704, 0.5826], ["C", 0.333, 0.5, 0.5825], ["C", 0.5025, 0.8382, 0.581], ["C", 0.5031, 0.3358, 0.582], ["C", 0.6669, 0.6652, 0.5814], ["C", 0.8369, 0.9995, 0.5799], ["C", 0.6704, 0.1716, 0.581], ["C", 0.8357, 0.5034, 0.5822], ["C", 0.0026, 0.8334, 0.5823], ["C", 0.0006, 0.3335, 0.5832], ["Si", 0.1671, 0.6668, 0.5407], ["Si", 0.3332, 0.0006, 0.5404], ["Si", 0.1674, 0.1679, 0.5412], ["Si", 0.3325, 0.4992, 0.5411], ["Si", 0.5003, 0.834, 0.5401], ["Si", 0.5005, 0.3337, 0.5409], ["Si", 0.6667, 0.6663, 0.5404], ["Si", 0.8338, 0.9997, 0.5396], ["Si", 0.6673, 0.1681, 0.5403], ["Si", 0.8336, 0.5006, 0.541], ["Si", 0.0004, 0.833, 0.541], ["Si", 0.0005, 0.3335, 0.5414], ["C", 0.1667, 0.5, 0.5268], ["C", 0.3333, 0.8333, 0.5268], ["C", 0.1667, 1.0, 0.5268], ["C", 0.3333, 0.3333, 0.5268], ["C", 0.5, 0.6667, 0.5268], ["C", 0.5, 0.1667, 0.5268], ["C", 0.6667, 0.5, 0.5268], ["C", 0.8333, 0.8333, 0.5268], ["C", 0.6667, 1.0, 0.5268], ["C", 0.8333, 0.3333, 0.5268], ["C", 0.0, 0.6667, 0.5268], ["C", 0.0, 0.1667, 0.5268], ["Si", 0.1667, 0.5, 0.4857], ["Si", 0.3333, 0.8333, 0.4857], ["Si", 0.1667, 1.0, 0.4857], ["Si", 0.3333, 0.3333, 0.4857], ["Si", 0.5, 0.6667, 0.4857], ["Si", 0.5, 0.1667, 0.4857], ["Si", 0.6667, 0.5, 0.4857], ["Si", 0.8333, 0.8333, 0.4857], ["Si", 0.6667, 1.0, 0.4857], ["Si", 0.8333, 0.3333, 0.4857], ["Si", 0.0, 0.6667, 0.4857], ["Si", 0.0, 0.1667, 0.4857], ["C", 0.1667, 0.6667, 0.472], ["C", 0.3333, 0.0, 0.472], ["C", 0.1667, 0.1667, 0.472], ["C", 0.3333, 0.5, 0.472], ["C", 0.5, 0.8333, 0.472], ["C", 0.5, 0.3333, 0.472], ["C", 0.6667, 0.6667, 0.472], ["C", 0.8333, 0.0, 0.472], ["C", 0.6667, 0.1667, 0.472], ["C", 0.8333, 0.5, 0.472], ["C", 0.0, 0.8333, 0.472], ["C", 0.0, 0.3333, 0.472], ["Si", 0.1667, 0.6667, 0.431], ["Si", 0.3333, 0.0, 0.431], ["Si", 0.1667, 0.1667, 0.431], ["Si", 0.3333, 0.5, 0.431], ["Si", 0.5, 0.8333, 0.431], ["Si", 0.5, 0.3333, 0.431], ["Si", 0.6667, 0.6667, 0.431], ["Si", 0.8333, 0.0, 0.431], ["Si", 0.6667, 0.1667, 0.431], ["Si", 0.8333, 0.5, 0.431], ["Si", 0.0, 0.8333, 0.431], ["Si", 0.0, 0.3333, 0.431], ["C", 1.0, 0.5, 0.4175], ["C", 0.1667, 0.8333, 0.4175], ["C", 0.0, 0.0, 0.4175], ["C", 0.1667, 0.3333, 0.4175], ["C", 0.3333, 0.6667, 0.4175], ["C", 0.3333, 0.1667, 0.4175], ["C", 0.5, 0.5, 0.4175], ["C", 0.6667, 0.8333, 0.4175], ["C", 0.5, 1.0, 0.4175], ["C", 0.6667, 0.3333, 0.4175], ["C", 0.8333, 0.6667, 0.4175], ["C", 0.8333, 0.1667, 0.4175], ["Si", 1.0, 0.5, 0.3764], ["Si", 0.1667, 0.8333, 0.3764], ["Si", 0.0, 0.0, 0.3764], ["Si", 0.1667, 0.3333, 0.3764], ["Si", 0.3333, 0.6667, 0.3764], ["Si", 0.3333, 0.1667, 0.3764], ["Si", 0.5, 0.5, 0.3764], ["Si", 0.6667, 0.8333, 0.3764], ["Si", 0.5, 1.0, 0.3764], ["Si", 0.6667, 0.3333, 0.3764], ["Si", 0.8333, 0.6667, 0.3764], ["Si", 0.8333, 0.1667, 0.3764], ["C", 0.1667, 0.6667, 0.3627], ["C", 0.3333, 0.0, 0.3627], ["C", 0.1667, 0.1667, 0.3627], ["C", 0.3333, 0.5, 0.3627], ["C", 0.5, 0.8333, 0.3627], ["C", 0.5, 0.3333, 0.3627], ["C", 0.6667, 0.6667, 0.3627], ["C", 0.8333, 0.0, 0.3627], ["C", 0.6667, 0.1667, 0.3627], ["C", 0.8333, 0.5, 0.3627], ["C", 0.0, 0.8333, 0.3627], ["C", 0.0, 0.3333, 0.3627], ["H", 0.1667, 0.6667, 0.3394], ["H", 0.3333, 0.0, 0.3394], ["H", 0.1667, 0.1667, 0.3394], ["H", 0.3333, 0.5, 0.3394], ["H", 0.5, 0.8333, 0.3394], ["H", 0.5, 0.3333, 0.3394], ["H", 0.6667, 0.6667, 0.3394], ["H", 0.8333, 0.0, 0.3394], ["H", 0.6667, 0.1667, 0.3394], ["H", 0.8333, 0.5, 0.3394], ["H", 0.0, 0.8333, 0.3394], ["H", 0.0, 0.3333, 0.3394], ["Si", 0.9986, 0.5003, 0.0075], ["Si", 0.1655, 0.8373, 0.9979], ["Si", 0.9974, 0.0003, 0.9992], ["Si", 0.1609, 0.3286, 0.9996], ["Si", 0.3312, 0.6612, 0.9977], ["Si", 0.3335, 0.1705, 0.9984], ["Si", 0.5085, 0.5004, 0.9996], ["Si", 0.6653, 0.8345, 0.9994], ["Si", 0.4952, 0.9964, 0.9988], ["Si", 0.6669, 0.3281, 0.9992], ["Si", 0.8323, 0.6695, 0.9988], ["Si", 0.8307, 0.1647, 0.0013], ["C", 0.1672, 0.6688, 0.0124], ["C", 0.3309, 0.001, 0.0125], ["C", 0.1646, 0.1656, 0.0132], ["C", 0.3332, 0.4958, 0.0119], ["C", 0.4953, 0.8294, 0.0125], ["C", 0.5026, 0.332, 0.0132], ["C", 0.6681, 0.669, 0.0138], ["C", 0.8328, 0.0001, 0.014], ["C", 0.6639, 0.1629, 0.0139], ["C", 0.8311, 0.5004, 0.0129], ["C", 0.9994, 0.8341, 0.0127], ["C", 0.9985, 0.3332, 0.0144], ["Si", 0.1678, 0.6682, 0.0549], ["Si", 0.3328, 0.0006, 0.054], ["Si", 0.1666, 0.1663, 0.0543], ["Si", 0.3341, 0.4994, 0.0539], ["Si", 0.4992, 0.8324, 0.054], ["Si", 0.5001, 0.3325, 0.0543], ["Si", 0.667, 0.6675, 0.0545], ["Si", 0.833, 0.9994, 0.0547], ["Si", 0.6652, 0.1653, 0.0547], ["Si", 0.8321, 0.5002, 0.0552], ["Si", 0.0, 0.8341, 0.0541], ["Si", 1.0, 0.3328, 0.0558], ["C", 0.1667, 0.5, 0.0682], ["C", 0.3333, 0.8333, 0.0682], ["C", 0.1667, 1.0, 0.0682], ["C", 0.3333, 0.3333, 0.0682], ["C", 0.5, 0.6667, 0.0682], ["C", 0.5, 0.1667, 0.0682], ["C", 0.6667, 0.5, 0.0682], ["C", 0.8333, 0.8333, 0.0682], ["C", 0.6667, 1.0, 0.0682], ["C", 0.8333, 0.3333, 0.0682], ["C", 0.0, 0.6667, 0.0682], ["C", 0.0, 0.1667, 0.0682], ["Si", 0.1667, 0.5, 0.1093], ["Si", 0.3333, 0.8333, 0.1093], ["Si", 0.1667, 1.0, 0.1093], ["Si", 0.3333, 0.3333, 0.1093], ["Si", 0.5, 0.6667, 0.1093], ["Si", 0.5, 0.1667, 0.1093], ["Si", 0.6667, 0.5, 0.1093], ["Si", 0.8333, 0.8333, 0.1093], ["Si", 0.6667, 1.0, 0.1093], ["Si", 0.8333, 0.3333, 0.1093], ["Si", 0.0, 0.6667, 0.1093], ["Si", 0.0, 0.1667, 0.1093], ["C", 0.1667, 0.6667, 0.123], ["C", 0.3333, 0.0, 0.123], ["C", 0.1667, 0.1667, 0.123], ["C", 0.3333, 0.5, 0.123], ["C", 0.5, 0.8333, 0.123], ["C", 0.5, 0.3333, 0.123], ["C", 0.6667, 0.6667, 0.123], ["C", 0.8333, 0.0, 0.123], ["C", 0.6667, 0.1667, 0.123], ["C", 0.8333, 0.5, 0.123], ["C", 0.0, 0.8333, 0.123], ["C", 0.0, 0.3333, 0.123], ["Si", 0.1667, 0.6667, 0.164], ["Si", 0.3333, 0.0, 0.164], ["Si", 0.1667, 0.1667, 0.164], ["Si", 0.3333, 0.5, 0.164], ["Si", 0.5, 0.8333, 0.164], ["Si", 0.5, 0.3333, 0.164], ["Si", 0.6667, 0.6667, 0.164], ["Si", 0.8333, 0.0, 0.164], ["Si", 0.6667, 0.1667, 0.164], ["Si", 0.8333, 0.5, 0.164], ["Si", 0.0, 0.8333, 0.164], ["Si", 0.0, 0.3333, 0.164], ["C", 1.0, 0.5, 0.1776], ["C", 0.1667, 0.8333, 0.1776], ["C", 0.0, 0.0, 0.1776], ["C", 0.1667, 0.3333, 0.1776], ["C", 0.3333, 0.6667, 0.1776], ["C", 0.3333, 0.1667, 0.1776], ["C", 0.5, 0.5, 0.1776], ["C", 0.6667, 0.8333, 0.1776], ["C", 0.5, 1.0, 0.1776], ["C", 0.6667, 0.3333, 0.1776], ["C", 0.8333, 0.6667, 0.1776], ["C", 0.8333, 0.1667, 0.1776], ["Si", 1.0, 0.5, 0.2187], ["Si", 0.1667, 0.8333, 0.2187], ["Si", 0.0, 0.0, 0.2187], ["Si", 0.1667, 0.3333, 0.2187], ["Si", 0.3333, 0.6667, 0.2187], ["Si", 0.3333, 0.1667, 0.2187], ["Si", 0.5, 0.5, 0.2187], ["Si", 0.6667, 0.8333, 0.2187], ["Si", 0.5, 1.0, 0.2187], ["Si", 0.6667, 0.3333, 0.2187], ["Si", 0.8333, 0.6667, 0.2187], ["Si", 0.8333, 0.1667, 0.2187], ["C", 0.1667, 0.6667, 0.2324], ["C", 0.3333, 0.0, 0.2324], ["C", 0.1667, 0.1667, 0.2324], ["C", 0.3333, 0.5, 0.2324], ["C", 0.5, 0.8333, 0.2324], ["C", 0.5, 0.3333, 0.2324], ["C", 0.6667, 0.6667, 0.2324], ["C", 0.8333, 0.0, 0.2324], ["C", 0.6667, 0.1667, 0.2324], ["C", 0.8333, 0.5, 0.2324], ["C", 0.0, 0.8333, 0.2324], ["C", 0.0, 0.3333, 0.2324], ["H", 0.1667, 0.6667, 0.2556], ["H", 0.3333, 0.0, 0.2556], ["H", 0.1667, 0.1667, 0.2556], ["H", 0.3333, 0.5, 0.2556], ["H", 0.5, 0.8333, 0.2556], ["H", 0.5, 0.3333, 0.2556], ["H", 0.6667, 0.6667, 0.2556], ["H", 0.8333, 0.0, 0.2556], ["H", 0.6667, 0.1667, 0.2556], ["H", 0.8333, 0.5, 0.2556], ["H", 0.0, 0.8333, 0.2556], ["H", 0.0, 0.3333, 0.2556], ["O", 0.6751, 0.8433, 0.9643], ["O", 0.599, 0.2159, 0.9086], ["Nd", 0.8526, 0.7252, 0.8696], ["O", 0.3591, 0.6851, 0.6304], ["O", 0.6817, 0.8533, 0.7329], ["O", 0.247, 0.8727, 0.8991], ["Sc", 0.5312, 0.8292, 0.7618], ["O", 0.1224, 0.2431, 0.904], ["Sc", 0.7973, 0.8067, 0.9385], ["O", 0.3239, 0.7247, 0.7493], ["O", 0.5882, 0.4811, 0.7446], ["O", 0.6319, 0.9705, 0.797], ["O", 0.2517, 0.7011, 0.6839], ["Sc", 0.5937, 0.5393, 0.7871], ["O", 0.0601, 0.0681, 0.7892], ["O", 0.8102, 0.246, 0.829], ["O", 0.5076, 0.024, 0.6292], ["Sc", 0.5197, 0.1759, 0.6608], ["O", 0.2378, 0.3162, 0.7036], ["O", 0.7317, 0.4639, 0.8655], ["O", 0.3095, 0.64, 0.9627], ["O", 0.8391, 0.9487, 0.8426], ["O", 0.6853, 0.3247, 0.9641], ["Sc", 0.1084, 0.5699, 0.7569], ["Nd", 0.6656, 0.1297, 0.8682], ["O", 0.8908, 0.4513, 0.7699], ["O", 0.6192, 0.6488, 0.6819], ["O", 0.6226, 0.6395, 0.8437], ["O", 0.9264, 0.6242, 0.9096], ["O", 0.1414, 0.3855, 0.7653], ["Sc", 0.6375, 0.8263, 0.8252], ["O", 0.502, 0.3289, 0.6844], ["Sc", 0.2184, 0.1619, 0.8181], ["Nd", 0.204, 0.0255, 0.9264], ["Sc", 0.5414, 0.3886, 0.8469], ["O", 0.4956, 0.9999, 0.9637], ["O", 0.9496, 0.9463, 0.9075], ["Sc", 0.3862, 0.8571, 0.6573], ["O", 0.1675, 0.3369, 0.6347], ["Nd", 0.1512, 0.668, 0.9259], ["Sc", 0.0494, 0.2815, 0.7268], ["O", 0.32, 0.5662, 0.8443], ["O", 0.8112, 0.5383, 0.6917], ["O", 0.3401, 0.0075, 0.6793], ["Sc", 0.4153, 0.3229, 0.7237], ["O", 0.1548, 0.0386, 0.8572], ["Sc", 0.6581, 0.508, 0.6604], ["Sc", 0.6627, 0.1409, 0.9412], ["Sc", 0.2267, 0.3968, 0.8699], ["O", 0.9975, 0.0007, 0.63], ["Sc", 0.7006, 0.0343, 0.7129], ["O", 0.8233, 0.6675, 0.6324], ["O", 0.4187, 0.4163, 0.881], ["O", 0.655, 0.6764, 0.9071], ["Nd", 0.2691, 0.8912, 0.8492], ["O", 0.1646, 0.8389, 0.9623], ["O", 0.5298, 0.502, 0.9646], ["O", 0.0034, 0.5136, 0.6315], ["O", 0.345, 0.1723, 0.6315], ["Nd", 0.7649, 0.3652, 0.7286], ["O", 0.2796, 0.003, 0.8034], ["O", 0.8294, 0.6692, 0.9635], ["O", 0.3792, 0.3667, 0.8097], ["O", 0.839, 0.1738, 0.9661], ["O", 0.8474, 0.1761, 0.7444], ["Nd", 0.5208, 0.1494, 0.7905], ["O", 0.1872, 0.8372, 0.6309], ["Nd", 0.0338, 0.697, 0.6691], ["O", 0.1337, 0.3148, 0.9642], ["O", 0.2888, 0.5723, 0.9008], ["Nd", 0.6887, 0.46, 0.9219], ["Nd", 0.3609, 0.5463, 0.6704], ["O", 0.8004, 0.1183, 0.9097], ["Sc", 0.2847, 0.5142, 0.8025], ["O", 0.6699, 0.3405, 0.6322], ["Nd", 0.1633, 0.1081, 0.6674], ["Nd", 0.7885, 0.7182, 0.7248], ["Sc", 0.0, 0.0781, 0.8698], ["Nd", 0.9016, 0.1553, 0.7939], ["O", 0.6461, 0.4022, 0.8063], ["O", 0.5721, 0.8991, 0.6781], ["O", 0.8149, 0.1276, 0.629], ["Sc", 0.9654, 0.1486, 0.9353], ["O", 0.9711, 0.8706, 0.6864], ["O", 0.0975, 0.25, 0.8394], ["O", 0.7843, 0.7168, 0.7795], ["O", 0.3289, 0.1835, 0.9631], ["O", 0.4826, 0.1625, 0.8435], ["Nd", 0.7737, 0.8888, 0.6583], ["Nd", 0.3072, 0.9109, 0.7264], ["O", 0.9153, 0.117, 0.6895], ["O", 0.545, 0.0143, 0.7429], ["Nd", 0.9138, 0.3062, 0.6619], ["O", 0.022, 0.7397, 0.8355], ["O", 0.5367, 0.8563, 0.8593], ["Sc", 0.493, 0.6573, 0.8761], ["O", 0.1463, 0.596, 0.8002], ["O", 0.0101, 0.431, 0.7122], ["O", 0.0634, 0.7461, 0.7439], ["O", 0.5015, 0.5061, 0.6315], ["Nd", 0.8975, 0.485, 0.8196], ["O", 0.6918, 0.2033, 0.6883], ["Nd", 0.3392, 0.4509, 0.9363], ["O", 0.389, 0.1589, 0.746], ["O", 0.99, 1.0, 0.9631], ["O", 0.4932, 0.6646, 0.7913], ["Nd", 0.03, 0.8383, 0.7875]]}, "structure_after_r2scan": {"lattice_angstrom": [[9.228, 5.328, 0.0], [-9.228, 5.328, 0.0], [0.0, 0.0, 46.053]], "sites_fractional": [["Si", 0.0012, 0.5034, 0.5971], ["Si", 0.1716, 0.8353, 0.5963], ["Si", 0.0037, 0.0003, 0.5954], ["Si", 0.1666, 0.3337, 0.5991], ["Si", 0.3352, 0.6673, 0.5961], ["Si", 0.3351, 0.1681, 0.5965], ["Si", 0.497, 0.4982, 0.5962], ["Si", 0.6663, 0.8337, 0.5861], ["Si", 0.5017, 0.0091, 0.5949], ["Si", 0.6693, 0.3366, 0.5966], ["Si", 0.8362, 0.6695, 0.5969], ["Si", 0.8283, 0.1588, 0.5952], ["C", 0.169, 0.6671, 0.5822], ["C", 0.3337, 0.0022, 0.5812], ["C", 0.1681, 0.1694, 0.5828], ["C", 0.3321, 0.4997, 0.5827], ["C", 0.5001, 0.8373, 0.5817], ["C", 0.5019, 0.3349, 0.5823], ["C", 0.6664, 0.6656, 0.582], ["C", 0.8359, 0.9984, 0.5802], ["C", 0.669, 0.1705, 0.5814], ["C", 0.8348, 0.503, 0.5825], ["C", 0.0023, 0.8334, 0.5823], ["C", 0.9987, 0.332, 0.5839], ["Si", 0.1665, 0.666, 0.5412], ["Si", 0.3331, 0.0008, 0.5407], ["Si", 0.1675, 0.1675, 0.5414], ["Si", 0.3317, 0.4986, 0.5413], ["Si", 0.499, 0.834, 0.5396], ["Si", 0.4999, 0.333, 0.5411], ["Si", 0.6668, 0.6656, 0.5398], ["Si", 0.8346, 0.0003, 0.5392], ["Si", 0.667, 0.1684, 0.5406], ["Si", 0.834, 0.5005, 0.5413], ["Si", 0.0011, 0.833, 0.5411], ["Si", 1.0, 0.3336, 0.5418], ["C", 0.1667, 0.5, 0.5268], ["C", 0.3333, 0.8333, 0.5268], ["C", 0.1667, 1.0, 0.5268], ["C", 0.3333, 0.3333, 0.5268], ["C", 0.5, 0.6667, 0.5268], ["C", 0.5, 0.1667, 0.5268], ["C", 0.6667, 0.5, 0.5268], ["C", 0.8333, 0.8333, 0.5268], ["C", 0.6667, 1.0, 0.5268], ["C", 0.8333, 0.3333, 0.5268], ["C", 0.0, 0.6667, 0.5268], ["C", 0.0, 0.1667, 0.5268], ["Si", 0.1667, 0.5, 0.4857], ["Si", 0.3333, 0.8333, 0.4857], ["Si", 0.1667, 1.0, 0.4857], ["Si", 0.3333, 0.3333, 0.4857], ["Si", 0.5, 0.6667, 0.4857], ["Si", 0.5, 0.1667, 0.4857], ["Si", 0.6667, 0.5, 0.4857], ["Si", 0.8333, 0.8333, 0.4857], ["Si", 0.6667, 1.0, 0.4857], ["Si", 0.8333, 0.3333, 0.4857], ["Si", 0.0, 0.6667, 0.4857], ["Si", 0.0, 0.1667, 0.4857], ["C", 0.1667, 0.6667, 0.472], ["C", 0.3333, 0.0, 0.472], ["C", 0.1667, 0.1667, 0.472], ["C", 0.3333, 0.5, 0.472], ["C", 0.5, 0.8333, 0.472], ["C", 0.5, 0.3333, 0.472], ["C", 0.6667, 0.6667, 0.472], ["C", 0.8333, 0.0, 0.472], ["C", 0.6667, 0.1667, 0.472], ["C", 0.8333, 0.5, 0.472], ["C", 0.0, 0.8333, 0.472], ["C", 0.0, 0.3333, 0.472], ["Si", 0.1667, 0.6667, 0.431], ["Si", 0.3333, 0.0, 0.431], ["Si", 0.1667, 0.1667, 0.431], ["Si", 0.3333, 0.5, 0.431], ["Si", 0.5, 0.8333, 0.431], ["Si", 0.5, 0.3333, 0.431], ["Si", 0.6667, 0.6667, 0.431], ["Si", 0.8333, 0.0, 0.431], ["Si", 0.6667, 0.1667, 0.431], ["Si", 0.8333, 0.5, 0.431], ["Si", 0.0, 0.8333, 0.431], ["Si", 0.0, 0.3333, 0.431], ["C", 1.0, 0.5, 0.4175], ["C", 0.1667, 0.8333, 0.4175], ["C", 0.0, 0.0, 0.4175], ["C", 0.1667, 0.3333, 0.4175], ["C", 0.3333, 0.6667, 0.4175], ["C", 0.3333, 0.1667, 0.4175], ["C", 0.5, 0.5, 0.4175], ["C", 0.6667, 0.8333, 0.4175], ["C", 0.5, 1.0, 0.4175], ["C", 0.6667, 0.3333, 0.4175], ["C", 0.8333, 0.6667, 0.4175], ["C", 0.8333, 0.1667, 0.4175], ["Si", 1.0, 0.5, 0.3764], ["Si", 0.1667, 0.8333, 0.3764], ["Si", 0.0, 0.0, 0.3764], ["Si", 0.1667, 0.3333, 0.3764], ["Si", 0.3333, 0.6667, 0.3764], ["Si", 0.3333, 0.1667, 0.3764], ["Si", 0.5, 0.5, 0.3764], ["Si", 0.6667, 0.8333, 0.3764], ["Si", 0.5, 1.0, 0.3764], ["Si", 0.6667, 0.3333, 0.3764], ["Si", 0.8333, 0.6667, 0.3764], ["Si", 0.8333, 0.1667, 0.3764], ["C", 0.1667, 0.6667, 0.3627], ["C", 0.3333, 0.0, 0.3627], ["C", 0.1667, 0.1667, 0.3627], ["C", 0.3333, 0.5, 0.3627], ["C", 0.5, 0.8333, 0.3627], ["C", 0.5, 0.3333, 0.3627], ["C", 0.6667, 0.6667, 0.3627], ["C", 0.8333, 0.0, 0.3627], ["C", 0.6667, 0.1667, 0.3627], ["C", 0.8333, 0.5, 0.3627], ["C", 0.0, 0.8333, 0.3627], ["C", 0.0, 0.3333, 0.3627], ["H", 0.1667, 0.6667, 0.3394], ["H", 0.3333, 0.0, 0.3394], ["H", 0.1667, 0.1667, 0.3394], ["H", 0.3333, 0.5, 0.3394], ["H", 0.5, 0.8333, 0.3394], ["H", 0.5, 0.3333, 0.3394], ["H", 0.6667, 0.6667, 0.3394], ["H", 0.8333, 0.0, 0.3394], ["H", 0.6667, 0.1667, 0.3394], ["H", 0.8333, 0.5, 0.3394], ["H", 0.0, 0.8333, 0.3394], ["H", 0.0, 0.3333, 0.3394], ["Si", 0.9986, 0.4997, 0.0077], ["Si", 0.1654, 0.836, 0.9976], ["Si", 0.9972, 0.9992, 0.9991], ["Si", 0.1609, 0.3282, 0.9998], ["Si", 0.3306, 0.6591, 0.9974], ["Si", 0.3327, 0.1696, 0.9977], ["Si", 0.5079, 0.4994, 0.999], ["Si", 0.6651, 0.8335, 0.999], ["Si", 0.4959, 0.9962, 0.9985], ["Si", 0.6667, 0.3276, 0.9987], ["Si", 0.8316, 0.668, 0.9987], ["Si", 0.8301, 0.1643, 0.0013], ["C", 0.1671, 0.668, 0.0123], ["C", 0.3312, 0.0005, 0.0121], ["C", 0.1641, 0.1647, 0.0131], ["C", 0.3333, 0.4951, 0.012], ["C", 0.4952, 0.8287, 0.0122], ["C", 0.502, 0.3312, 0.0128], ["C", 0.6674, 0.6678, 0.0136], ["C", 0.8325, 0.9994, 0.0138], ["C", 0.6638, 0.1628, 0.0138], ["C", 0.8309, 0.4995, 0.0129], ["C", 0.9991, 0.8329, 0.0125], ["C", 0.9981, 0.3326, 0.0145], ["Si", 0.1677, 0.668, 0.0548], ["Si", 0.3328, 0.0006, 0.0536], ["Si", 0.1667, 0.1661, 0.0541], ["Si", 0.3343, 0.4991, 0.0537], ["Si", 0.4991, 0.832, 0.0537], ["Si", 0.4999, 0.3321, 0.0539], ["Si", 0.6668, 0.6673, 0.0542], ["Si", 0.8328, 0.9992, 0.0545], ["Si", 0.665, 0.1651, 0.0545], ["Si", 0.8319, 0.4999, 0.0551], ["Si", 0.9999, 0.834, 0.0539], ["Si", 0.9998, 0.3326, 0.0557], ["C", 0.1667, 0.5, 0.0682], ["C", 0.3333, 0.8333, 0.0682], ["C", 0.1667, 1.0, 0.0682], ["C", 0.3333, 0.3333, 0.0682], ["C", 0.5, 0.6667, 0.0682], ["C", 0.5, 0.1667, 0.0682], ["C", 0.6667, 0.5, 0.0682], ["C", 0.8333, 0.8333, 0.0682], ["C", 0.6667, 1.0, 0.0682], ["C", 0.8333, 0.3333, 0.0682], ["C", 0.0, 0.6667, 0.0682], ["C", 0.0, 0.1667, 0.0682], ["Si", 0.1667, 0.5, 0.1093], ["Si", 0.3333, 0.8333, 0.1093], ["Si", 0.1667, 1.0, 0.1093], ["Si", 0.3333, 0.3333, 0.1093], ["Si", 0.5, 0.6667, 0.1093], ["Si", 0.5, 0.1667, 0.1093], ["Si", 0.6667, 0.5, 0.1093], ["Si", 0.8333, 0.8333, 0.1093], ["Si", 0.6667, 1.0, 0.1093], ["Si", 0.8333, 0.3333, 0.1093], ["Si", 0.0, 0.6667, 0.1093], ["Si", 0.0, 0.1667, 0.1093], ["C", 0.1667, 0.6667, 0.123], ["C", 0.3333, 0.0, 0.123], ["C", 0.1667, 0.1667, 0.123], ["C", 0.3333, 0.5, 0.123], ["C", 0.5, 0.8333, 0.123], ["C", 0.5, 0.3333, 0.123], ["C", 0.6667, 0.6667, 0.123], ["C", 0.8333, 0.0, 0.123], ["C", 0.6667, 0.1667, 0.123], ["C", 0.8333, 0.5, 0.123], ["C", 0.0, 0.8333, 0.123], ["C", 0.0, 0.3333, 0.123], ["Si", 0.1667, 0.6667, 0.164], ["Si", 0.3333, 0.0, 0.164], ["Si", 0.1667, 0.1667, 0.164], ["Si", 0.3333, 0.5, 0.164], ["Si", 0.5, 0.8333, 0.164], ["Si", 0.5, 0.3333, 0.164], ["Si", 0.6667, 0.6667, 0.164], ["Si", 0.8333, 0.0, 0.164], ["Si", 0.6667, 0.1667, 0.164], ["Si", 0.8333, 0.5, 0.164], ["Si", 0.0, 0.8333, 0.164], ["Si", 0.0, 0.3333, 0.164], ["C", 1.0, 0.5, 0.1776], ["C", 0.1667, 0.8333, 0.1776], ["C", 0.0, 0.0, 0.1776], ["C", 0.1667, 0.3333, 0.1776], ["C", 0.3333, 0.6667, 0.1776], ["C", 0.3333, 0.1667, 0.1776], ["C", 0.5, 0.5, 0.1776], ["C", 0.6667, 0.8333, 0.1776], ["C", 0.5, 1.0, 0.1776], ["C", 0.6667, 0.3333, 0.1776], ["C", 0.8333, 0.6667, 0.1776], ["C", 0.8333, 0.1667, 0.1776], ["Si", 1.0, 0.5, 0.2187], ["Si", 0.1667, 0.8333, 0.2187], ["Si", 0.0, 0.0, 0.2187], ["Si", 0.1667, 0.3333, 0.2187], ["Si", 0.3333, 0.6667, 0.2187], ["Si", 0.3333, 0.1667, 0.2187], ["Si", 0.5, 0.5, 0.2187], ["Si", 0.6667, 0.8333, 0.2187], ["Si", 0.5, 1.0, 0.2187], ["Si", 0.6667, 0.3333, 0.2187], ["Si", 0.8333, 0.6667, 0.2187], ["Si", 0.8333, 0.1667, 0.2187], ["C", 0.1667, 0.6667, 0.2324], ["C", 0.3333, 0.0, 0.2324], ["C", 0.1667, 0.1667, 0.2324], ["C", 0.3333, 0.5, 0.2324], ["C", 0.5, 0.8333, 0.2324], ["C", 0.5, 0.3333, 0.2324], ["C", 0.6667, 0.6667, 0.2324], ["C", 0.8333, 0.0, 0.2324], ["C", 0.6667, 0.1667, 0.2324], ["C", 0.8333, 0.5, 0.2324], ["C", 0.0, 0.8333, 0.2324], ["C", 0.0, 0.3333, 0.2324], ["H", 0.1667, 0.6667, 0.2556], ["H", 0.3333, 0.0, 0.2556], ["H", 0.1667, 0.1667, 0.2556], ["H", 0.3333, 0.5, 0.2556], ["H", 0.5, 0.8333, 0.2556], ["H", 0.5, 0.3333, 0.2556], ["H", 0.6667, 0.6667, 0.2556], ["H", 0.8333, 0.0, 0.2556], ["H", 0.6667, 0.1667, 0.2556], ["H", 0.8333, 0.5, 0.2556], ["H", 0.0, 0.8333, 0.2556], ["H", 0.0, 0.3333, 0.2556], ["O", 0.6762, 0.8423, 0.964], ["O", 0.6143, 0.2218, 0.9071], ["Nd", 0.8584, 0.722, 0.8697], ["O", 0.3562, 0.6824, 0.6314], ["O", 0.6827, 0.8532, 0.7323], ["O", 0.2575, 0.8803, 0.8993], ["Sc", 0.5364, 0.8281, 0.7628], ["O", 0.1324, 0.2347, 0.9057], ["Sc", 0.7984, 0.804, 0.9383], ["O", 0.3253, 0.7219, 0.7523], ["O", 0.5965, 0.4749, 0.7436], ["O", 0.6495, 0.9764, 0.7974], ["O", 0.2471, 0.7149, 0.6869], ["Sc", 0.598, 0.5324, 0.7867], ["O", 0.0506, 0.0672, 0.7891], ["O", 0.8373, 0.2517, 0.8327], ["O", 0.5015, 0.022, 0.6299], ["Sc", 0.5114, 0.1755, 0.6612], ["O", 0.2384, 0.3131, 0.7017], ["O", 0.7399, 0.464, 0.8649], ["O", 0.3059, 0.6326, 0.9626], ["O", 0.8516, 0.9298, 0.8439], ["O", 0.6871, 0.3252, 0.9636], ["Sc", 0.1125, 0.5656, 0.7605], ["Nd", 0.6722, 0.1222, 0.8675], ["O", 0.8918, 0.4361, 0.7715], ["O", 0.6198, 0.6515, 0.6816], ["O", 0.6305, 0.6334, 0.8437], ["O", 0.9387, 0.614, 0.9101], ["O", 0.1372, 0.3785, 0.7632], ["Sc", 0.6526, 0.8254, 0.8253], ["O", 0.5002, 0.335, 0.6834], ["Sc", 0.2152, 0.1608, 0.8166], ["Nd", 0.1932, 0.0157, 0.9273], ["Sc", 0.5481, 0.3813, 0.8476], ["O", 0.4995, 0.0007, 0.9634], ["O", 0.9553, 0.9337, 0.9066], ["Sc", 0.3854, 0.8555, 0.6587], ["O", 0.1716, 0.3389, 0.6351], ["Nd", 0.1699, 0.6774, 0.9248], ["Sc", 0.0456, 0.2789, 0.7241], ["O", 0.3361, 0.5603, 0.8454], ["O", 0.8133, 0.541, 0.6919], ["O", 0.3334, 0.0109, 0.6807], ["Sc", 0.4166, 0.3198, 0.7233], ["O", 0.1644, 0.0406, 0.8567], ["Sc", 0.6625, 0.5126, 0.6607], ["Sc", 0.6652, 0.1407, 0.9402], ["Sc", 0.235, 0.3923, 0.8712], ["O", 0.9942, 0.9992, 0.6305], ["Sc", 0.6919, 0.0325, 0.7135], ["O", 0.8248, 0.6709, 0.6325], ["O", 0.4274, 0.411, 0.8824], ["O", 0.666, 0.6692, 0.9069], ["Nd", 0.273, 0.9053, 0.8493], ["O", 0.1638, 0.8348, 0.962], ["O", 0.5274, 0.5009, 0.9639], ["O", 0.9994, 0.5101, 0.6326], ["O", 0.3402, 0.1707, 0.6318], ["Nd", 0.7737, 0.369, 0.7282], ["O", 0.2774, 0.0039, 0.8023], ["O", 0.8279, 0.666, 0.9633], ["O", 0.3829, 0.3617, 0.8083], ["O", 0.8393, 0.1744, 0.966], ["O", 0.8443, 0.1794, 0.7427], ["Nd", 0.5143, 0.1428, 0.7892], ["O", 0.1823, 0.8355, 0.6314], ["Nd", 0.033, 0.6965, 0.6689], ["O", 0.1328, 0.3146, 0.9645], ["O", 0.2942, 0.5674, 0.9014], ["Nd", 0.7005, 0.4622, 0.9216], ["Nd", 0.3606, 0.5308, 0.6681], ["O", 0.8058, 0.1131, 0.9098], ["Sc", 0.2948, 0.5094, 0.8042], ["O", 0.6709, 0.3387, 0.6327], ["Nd", 0.1606, 0.1045, 0.6677], ["Nd", 0.7848, 0.7127, 0.7252], ["Sc", 0.0064, 0.0736, 0.8695], ["Nd", 0.9088, 0.1738, 0.7917], ["O", 0.6471, 0.3919, 0.8063], ["O", 0.5748, 0.9019, 0.6778], ["O", 0.809, 0.1174, 0.6294], ["Sc", 0.9686, 0.1496, 0.9361], ["O", 0.9687, 0.8695, 0.687], ["O", 0.109, 0.2496, 0.8401], ["O", 0.784, 0.7109, 0.7781], ["O", 0.325, 0.1819, 0.9625], ["O", 0.4901, 0.1493, 0.8431], ["Nd", 0.784, 0.8965, 0.6612], ["Nd", 0.3012, 0.9, 0.7274], ["O", 0.9154, 0.1153, 0.6884], ["O", 0.5402, 0.0096, 0.7445], ["Nd", 0.8959, 0.3007, 0.6618], ["O", 0.0237, 0.736, 0.8346], ["O", 0.5552, 0.8576, 0.8599], ["Sc", 0.5026, 0.6533, 0.8763], ["O", 0.1436, 0.5737, 0.8031], ["O", 0.0015, 0.4219, 0.7076], ["O", 0.0669, 0.7484, 0.7472], ["O", 0.5018, 0.5059, 0.6314], ["Nd", 0.8949, 0.4793, 0.8208], ["O", 0.6843, 0.203, 0.689], ["Nd", 0.3341, 0.4402, 0.9367], ["O", 0.3914, 0.1566, 0.7455], ["O", 0.9898, 0.9974, 0.9628], ["O", 0.5009, 0.6621, 0.7919], ["Nd", 0.0247, 0.8398, 0.7892]]}, "definitions": "The barrier for holes is the channel's valence edge less the insulator's, and that for electrons is the insulator's conduction edge less the channel's. By our own rule, the glass's valence edge passes over one filled level for every 20 anions, which in oxides usually puts it 0.2 to 0.7 eV under the highest, and with nitrogen can put it further. Its conduction edge passes over up to as many empty levels that are spread over fewer than ten atoms.", "run_times": ["r²SCAN and HSE06 on the channel's crystal in our DFT code (8 atoms): 8 s on 16 vCPUs (Intel Xeon).", "melt, quench and vibrations of the glass with PET-MAD, 6 runs (100 atoms): 2,525 to 7,124 s each on 4 vCPUs (AMD EPYC).", "r²SCAN relaxation of the glass in our DFT code, 6 runs (100 atoms): 123 to 867 s each on 16 vCPUs (AMD EPYC, Intel Xeon).", "levels of the glass in our DFT code, once with HSE06 and twice with dielectric-dependent PBE0, 6 runs (100 atoms): 252 to 1,923 s each on 16 vCPUs (AMD EPYC).", "melt and quench of the insulator on the channel with PET-MAD, 10 runs (275 atoms): 796 to 2,896 s each on 16 vCPUs (AMD EPYC, Intel Xeon).", "r²SCAN relaxation of the stack in our DFT code, 10 runs (371 atoms): 306 to 599 s each on 16 vCPUs (Intel Xeon)."]}